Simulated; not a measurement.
{"formula": "Fe2RhGa", "space_group": "F-43m", "property": "plasma frequency and Fermi velocity", "method": {"name": "r²SCAN", "program": "The DFT code and BoltzTraP2 26.3.1", "known_error": "In our tests on 28 metals, its plasma frequencies missed the measured ones by 13% in the median and were mostly too high, most of all in the magnets Fe and FeSn, at 1.7 and 2.6 times the measured."}, "notes": ["BoltzTraP2 interpolated the bands from 145 irreducible k-points. The sums over the Fermi surface are at 300 K, without spin–orbit coupling. The plasma frequency is Drude's, unscreened. All electrons are taken to have one mean free path λ, which isn't calculated. Correlations that make electrons heavier are left out.", "These are the figures of the magnetic order that is given, and can change much with that order.", "The remaining notes are on the crystal's structure and ground state.", "r²SCAN puts the magnetic metals Cr, Fe and Co too low in energy beside many of their compounds, so one that has been made can seem unstable, most of all where that element is among its competing phases.", "r²SCAN can give a metal moments that are too large, or that the real one lacks, and can choose the wrong order."], "structure": {"cell": {"a": 5.888}, "sites": [["Fe", "4a", 0, 0, 0], ["Fe", "4c", 0.25, 0.25, 0.25], ["Rh", "4b", 0.5, 0.5, 0.5], ["Ga", "4d", 0.75, 0.75, 0.75]], "relaxed_in": "r²SCAN", "starting_structure": "a calculated one from the Open Quantum Materials Database"}, "values": {"plasma_frequency_eV": 5.37, "rms_fermi_velocity_1e5_m_per_s": 4.2, "resistivity_times_mean_free_path_1e-16_ohm_m2": 9.3, "spin_polarisation_of_current_percent": 54}, "ground_state": {"method": "r²SCAN", "program": "dft", "energy_above_hull_meV_per_atom": 73, "magnetic_order": "ferromagnetic"}, "notes_on_the_results": {"notes": ["The mean plasma frequency is 4.71 eV for the majority spin and 2.58 eV for the minority spin, which add in squares. In these sums the two spins have 0.21 and 0.58 states per eV and atom, with root-mean-square velocities of 7.11 and 2.36 × 10⁵ m/s. With one relaxation time, the current's spin polarisation is 54%, in favour of the majority spin."]}, "run_times": {"this_property": ["r²SCAN single point with band energies, 3 runs (4 atoms, 16×16×16 k-mesh, spin-polarised): from 19 s (bands at 56 k-points) to 31 s (bands at 320 k-points) on 4 vCPUs (AMD EPYC), summing to 69 s.", "BoltzTraP2, band interpolation and Boltzmann transport, 2 runs (4 atoms, 6 bands): 12 s (56 irreducible k-points) and 15 s (145 irreducible k-points) on 4 vCPUs (AMD EPYC).", "Together these used 6.4 vCPU-minutes."]}}